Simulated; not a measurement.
{"subject": "A step of wet etching: the Si–Si bond of Si(SiH₃)₂(OH)–SiH₃, attacked in water by water, with 2 further water molecules", "context": "The cluster is a free molecule that stands for one site of silicon, with no lattice to hold it. The etchant is met in rinses and every aqueous bath. Clusters and etchants are crossed systematically, so this needn't be a workable etch, and one step's rate isn't a film's etch rate.", "cluster_smiles": "O[Si:1]([SiH3])([SiH3])[SiH3:2]", "etchant_smiles": "[OH2:3]", "numbered_atoms": "1 is the centre, 2 leaves it, and 3 or an atom like it attacks. Protons on N, O, S and halogens are free to move, so the names are of the starting forms.", "total_charge": 0, "method": {"search": "A learned potential (OrbMol-v2), with a correction for the solvent that we fitted to DFT, searched at random for the complexes, intermediates and saddles, with protons passing directly or by way of the other molecules. It kept only paths on which the named etchant breaks the named bond, though a water may bind the centre too, and which leave the cluster's other bonds whole. So an attack by another of the molecules, on another bond or on a capping group may be faster. Most of that search ran on a quicker network that we taught to copy the potential, which then refined the lowest. All structures are closed shells, so no path by way of radicals, or of the solid's own electrons and holes, was searched.", "structures_and_vibrations": "B3LYP-D4 in PySCF, in a C-PCM continuum of water with SMD's radii (but at least 2 Å for metals), then converged the lowest candidates, followed each saddle downhill to both its ends by relaxations in short steps, and gave the vibrations, by differences of its forces. Its basis is def2-SVP on H to F, and def2-TZVP on heavier atoms without the main groups' f functions, with diffuse functions on N, chalcogens and halogens. Every structure, vibration and energy here is from DFT or beyond. ", "energies": "Final energies are single points by PySCF, in the def2-TZVPD basis with density fitting, in SMD's continuum of water at 25 °C, with SMD18's radii for Br and I and at least 2 Å for each metal. Elements past Kr have def2's scalar-relativistic core potentials, and there is no other relativity, no spin–orbit coupling and no counterpoise correction. The second continuum is C-PCM, with 1.2 times the van der Waals radii (1.32 Å for H, and at least 2.4 Å for metals) and no surface tensions. The values in a vacuum are on the same structures. There most ions with two or more negative charges don't bind their last electrons, which only the basis holds in. CCSD(T) is a composite estimate of its basis limit in a vacuum, with ωB97M-V's solvation energy added: Hartree–Fock in quadruple zeta, MP2's correlation extrapolated from triple and quadruple zeta (both by PySCF), and Psi4's DLPNO-CCSD(T) less its local MP2 in triple zeta, with its normal cut-offs, but for a tight one on pairs and looser ones on triples. The bases are jun-cc-pV(n+d)Z for H, B to F and Al to Cl, cc-pwCVnZ for the d block, and aug-cc-pwCVnZ less its highest diffuse shell for the heavier p block, with core potentials from Cu on. The d block's outer cores and the heavier p block's d shells are correlated, and other cores are frozen. On 14 small reactions of ours, the local approximation was 0.014 eV (0.6% of their mean size) from canonical CCSD(T) on average, and at most 0.04 eV (3%), and bound every complex a little too weakly.", "charges_and_bond_orders": "Charges, Wiberg's bond orders (both in intrinsic atomic orbitals) and frontier levels are ωB97M-V's in SMD. Atoms are numbered by their lines in that point's own structure, and angles are in degrees.", "free_energies": "A free energy adds to each method's energy the zero-point and thermal terms of a rigid rotor and harmonic oscillator, with Grimme's free-rotor entropy for soft modes, at 1 mol/L. Each state is the lowest arrangement that was found for it, with no symmetry number or entropy of conformers, so values are for one bond. Changes of conformer and of hydrogen bonds, the moves of protons away from an intermediate's centre or within the reactants' and products' complexes, and a metal's uptake of water are all taken to be fast.", "barriers_and_rates": "The barrier is the largest rise in free energy along the path, from the separate reactants, their complex, or any intermediate that is reached before that rise's top. B3LYP-D4, with estimated thermal terms, judges which minima off the path are so reached. But where such a minimum seemed deep enough to raise the barrier, and its way in lay within about 30 kJ/mol of that top, ωB97M-V at 25 °C settles it for all methods. Every method's barrier is along the path that is lowest by ωB97M-V, which needn't be its own lowest. Rates are Eyring's, with no tunnelling or recrossing. The continuum is that of pure water at 25 °C at every temperature, which is a rough stand-in for a hot or concentrated bath, and its own entropy is counted in the energy. Bringing molecules together costs a gas's entropy here, so a barrier from the separate reactants probably grows too fast with temperature, by roughly 15 kJ/mol in 100 K, and these rates give no reliable activation energy."}, "known_errors": "These calculations missed their check against measurements, in every method. On 31 measured rates of molecules in water, ωB97M-V's barriers are 13 kJ/mol (17%) off on average, which is over a hundredfold in rate. It orders 49 of 53 clearly different pairs of molecules' rates rightly, but its differences are about as far off as the measured ones are large. Against 19 etch rates of Si, Ge and their compounds, each taken as one site's barrier, it's 27 kJ/mol (30%) off, and orders only 16 of 21 clear pairs rightly, so it doesn't predict selectivities. Its 22 activation energies are 30 kJ/mol (51%) too low on average. No molecule tested an oxidation, fluoride's attack on Si, or any bond of Si or Ge but Si–O, and nothing tested HfO₂, ZrO₂, a low-k film or any III–V compound but AlN. For Si–Si and Si–H bonds, ωB97M-V's barriers are 4 kJ/mol (5%) off on average against five etch rates of silicon, in baths with no oxidant. In our own tests, three new searches in place of the one, with an earlier and less thorough way of following them up, moved 102 barriers by 4 kJ/mol (6%) on average, 13 of them by over 10, and by at most 26. Converging and vibrating the structures again in a triple-zeta basis on every atom moved 21 smaller cases' barriers by 1.2 kJ/mol (1.4%) on average, and by at most 4. The forces leave out the grid's response. Adding it, on a finer grid, moved 34 structures' free energies by 0.3 kJ/mol on average (0.4% of a typical barrier), and by at most 3.", "separate_reactants": {"about": "The zero of every level is the cluster alone at 1 mol/L, and the etchant together with its waters at 18.4 mol/L, which is pure water's 55.3 shared among such clusters, each in the continuum.", "cluster": {"centre": "Si2", "centre's_charge": 0.52, "centre's_neighbours": [{"atoms": "Si2–Si5", "group": "SiH₃, which leaves", "length_ang": 2.355, "bond_order": 0.95, "charge": 0.36}, {"atoms": "Si2–O1", "group": "OH", "length_ang": 1.682, "bond_order": 0.74, "charge": -0.9, "hydrogen_bonds_accepted": 0, "angle_from_the_leaving_atom": 111}, {"atoms": "Si2–Si3", "group": "SiH₃", "length_ang": 2.348, "bond_order": 0.97, "charge": 0.39, "angle_from_the_leaving_atom": 110}, {"atoms": "Si2–Si4", "group": "SiH₃", "length_ang": 2.355, "bond_order": 0.95, "charge": 0.36, "angle_from_the_leaving_atom": 109}], "highest_filled_eV": -9.275, "lowest_empty_eV": 0.667}, "etchant_with_its_waters": {"molecules": "3 H₂O", "highest_filled_eV": -11.383}}, "mechanism": "direct: no adduct of the new group was found to lie on the path", "lowest_path_found": [{"point": "the reactants' complex", "molecules": "Si₄H₁₀O + 3 H₂O", "free_energy_at_25_C_kJ_per_mol": {"ωB97M-V": 15.4, "PBE0-D3(BJ)": 9.6, "r²SCAN-D4": 8.1, "LC-ωPBE-D3(BJ)": 15.4, "CCSD(T)": 18.6, "ωB97M-V in C-PCM": 14.7}, "energy_without_thermal_terms_by_ωB97M-V_kJ_per_mol": -39.2, "centre": "Si2", "centre's_charge": 0.5, "centre's_neighbours": [{"atoms": "Si2–Si5", "group": "SiH₃, which leaves", "length_ang": 2.348, "bond_order": 0.97, "charge": 0.39}, {"atoms": "Si2–O1", "group": "OH", "length_ang": 1.678, "bond_order": 0.74, "charge": -0.89, "hydrogen_bonds_accepted": 1, "angle_from_the_leaving_atom": 107}, {"atoms": "Si2–Si3", "group": "SiH₃", "length_ang": 2.356, "bond_order": 0.95, "charge": 0.34, "angle_from_the_leaving_atom": 109}, {"atoms": "Si2–Si4", "group": "SiH₃", "length_ang": 2.354, "bond_order": 0.96, "charge": 0.37, "angle_from_the_leaving_atom": 111}]}, {"point": "saddle 1", "what": "Between the two ends of its descents, Si2–O8 forms, Si2–Si5 breaks, H9 moves from O1 to Si5, H21 moves from O6 to O7, H22 moves from O7 to O1 and H24 moves from O8 to O6.", "unstable_mode_per_cm": "43i", "that_mode_mostly_changes": ["Si2–Si5", "Si5–H9"], "free_energy_at_25_C_kJ_per_mol": {"ωB97M-V": 119.4, "PBE0-D3(BJ)": 118.6, "r²SCAN-D4": 111.7, "LC-ωPBE-D3(BJ)": 135.1, "CCSD(T)": 136.9, "ωB97M-V in C-PCM": 129.0}, "energy_without_thermal_terms_by_ωB97M-V_kJ_per_mol": 70.2, "centre": "Si2", "centre's_charge": 1.04, "centre's_neighbours": [{"atoms": "Si2–Si5", "group": "SiH₃, which leaves", "length_ang": 3.76, "bond_order": 0.05, "charge": -0.28}, {"atoms": "Si2–O1", "group": "OH", "length_ang": 1.673, "bond_order": 0.7, "charge": -0.9, "hydrogen_bonds_accepted": 1, "angle_from_the_leaving_atom": 61}, {"atoms": "Si2–Si3", "group": "SiH₃", "length_ang": 2.357, "bond_order": 0.93, "charge": 0.33, "angle_from_the_leaving_atom": 83}, {"atoms": "Si2–Si4", "group": "SiH₃", "length_ang": 2.357, "bond_order": 0.94, "charge": 0.34, "angle_from_the_leaving_atom": 76}, {"atoms": "Si2–O8", "group": "OH", "length_ang": 1.689, "bond_order": 0.72, "charge": -0.84, "hydrogen_bonds_accepted": 1, "angle_from_the_leaving_atom": 165}], "other_changing_bonds": [{"atoms": "Si5–H9", "length_ang": 2.303, "bond_order": 0.17}, {"atoms": "O6–H21", "length_ang": 1.112, "bond_order": 0.52}, {"atoms": "O7–H21", "length_ang": 1.339, "bond_order": 0.31}, {"atoms": "O8–H24", "length_ang": 1.637, "bond_order": 0.14}]}, {"point": "the products' complex", "molecules": "Si₃H₈O₂ + SiH₄ + 2 H₂O", "free_energy_at_25_C_kJ_per_mol": {"ωB97M-V": -73.6, "PBE0-D3(BJ)": -52.6, "r²SCAN-D4": -67.8, "LC-ωPBE-D3(BJ)": -59.2, "CCSD(T)": -65.0, "ωB97M-V in C-PCM": -75.4}, "energy_without_thermal_terms_by_ωB97M-V_kJ_per_mol": -116.3, "centre": "Si2", "centre's_charge": 1.06, "centre's_neighbours": [{"atoms": "Si2–Si5", "group": "SiH₄, which leaves", "length_ang": 4.221, "bond_order": 0, "charge": 0.57}, {"atoms": "Si2–O1", "group": "OH", "length_ang": 1.66, "bond_order": 0.76, "charge": -0.92, "hydrogen_bonds_accepted": 0}, {"atoms": "Si2–Si3", "group": "SiH₃", "length_ang": 2.361, "bond_order": 0.91, "charge": 0.3}, {"atoms": "Si2–Si4", "group": "SiH₃", "length_ang": 2.349, "bond_order": 0.95, "charge": 0.35}, {"atoms": "Si2–O8", "group": "OH", "length_ang": 1.656, "bond_order": 0.77, "charge": -0.92, "hydrogen_bonds_accepted": 0}], "imaginary_modes_counted_as_real_per_cm": ["13i"]}], "barrier": {"at_25_C_kJ_per_mol": {"ωB97M-V": 119.4, "PBE0-D3(BJ)": 118.6, "r²SCAN-D4": 111.7, "LC-ωPBE-D3(BJ)": 135.1, "CCSD(T)": 136.9, "ωB97M-V in C-PCM": 129.0}, "range_over_the_methods_kJ_per_mol": 25.2, "that_range_as_percent_of_ωB97M-V's_barrier": 21, "by_ωB97M-V_it_runs": "from the separate reactants to saddle 1", "its_parts_by_ωB97M-V_kJ_per_mol": {"energy_in_a_vacuum": 147.7, "the_continuum": -77.4, "zero_point_energy": 1.6, "thermal_enthalpy": -5.6, "minus_T_times_entropy": 53.2}, "the_same_rise_by_the_structures'_B3LYP-D4_kJ_per_mol": 127.2}, "rates": [{"celsius": 25, "barrier_by_ωB97M-V_kJ_per_mol": 119.4, "log10_of_the_rate_per_second_in_pure_water": {"ωB97M-V": -8.1, "PBE0-D3(BJ)": -8.0, "r²SCAN-D4": -6.8, "LC-ωPBE-D3(BJ)": -10.9, "CCSD(T)": -11.2, "ωB97M-V in C-PCM": -9.8}}, {"celsius": 80, "barrier_by_ωB97M-V_kJ_per_mol": 129.5, "log10_of_the_rate_per_second_in_pure_water": {"ωB97M-V": -6.3, "PBE0-D3(BJ)": -6.2, "r²SCAN-D4": -5.1, "LC-ωPBE-D3(BJ)": -8.6, "CCSD(T)": -8.9, "ωB97M-V in C-PCM": -7.7}}, {"celsius": 160, "barrier_by_ωB97M-V_kJ_per_mol": 144.3, "log10_of_the_rate_per_second_in_pure_water": {"ωB97M-V": -4.4, "PBE0-D3(BJ)": -4.4, "r²SCAN-D4": -3.5, "LC-ωPBE-D3(BJ)": -6.3, "CCSD(T)": -6.6, "ωB97M-V in C-PCM": -5.6}}], "another_path": {"mechanism": "associative: the centre takes a new group, and the bond breaks afterwards", "points": ["the reactants' complex", {"point": "saddle 2", "what": "Between the two ends of its descents, Si2–O8 forms, H21 moves from O7 to O6 and H24 moves from O8 to O7.", "unstable_mode_per_cm": "384i", "that_mode_mostly_changes": ["O7–H21", "O6–H21"], "free_energy_at_25_C_kJ_per_mol": {"ωB97M-V": 104.8, "PBE0-D3(BJ)": 96.4, "r²SCAN-D4": 88.2, "LC-ωPBE-D3(BJ)": 110.4, "CCSD(T)": 120.8, "ωB97M-V in C-PCM": 109.6}, "energy_without_thermal_terms_by_ωB97M-V_kJ_per_mol": 49.2, "note": "By ωB97M-V, with the thermal terms, it lies under a neighbouring minimum, and so is no barrier from that side.", "centre": "Si2", "centre's_charge": 0.77, "centre's_neighbours": [{"atoms": "Si2–Si5", "group": "SiH₃, which leaves", "length_ang": 2.559, "bond_order": 0.7, "charge": 0.1}, {"atoms": "Si2–O1", "group": "OH", "length_ang": 1.745, "bond_order": 0.62, "charge": -0.84, "hydrogen_bonds_accepted": 1, "angle_from_the_leaving_atom": 89}, {"atoms": "Si2–Si3", "group": "SiH₃", "length_ang": 2.354, "bond_order": 0.93, "charge": 0.32, "angle_from_the_leaving_atom": 88}, {"atoms": "Si2–Si4", "group": "SiH₃", "length_ang": 2.353, "bond_order": 0.93, "charge": 0.31, "angle_from_the_leaving_atom": 87}, {"atoms": "Si2–O8", "group": "OH", "length_ang": 1.816, "bond_order": 0.47, "charge": -0.89, "hydrogen_bonds_accepted": 1, "angle_from_the_leaving_atom": 175}], "other_changing_bonds": [{"atoms": "O6–H21", "length_ang": 1.153, "bond_order": 0.47}, {"atoms": "O7–H21", "length_ang": 1.274, "bond_order": 0.36}, {"atoms": "O7–H24", "length_ang": 1.026, "bond_order": 0.66}, {"atoms": "O8–H24", "length_ang": 1.562, "bond_order": 0.18}]}, {"point": "intermediate 1", "what": "an adduct", "molecules": "Si₄H₁₁O₂⁻ + H₃O⁺ + H₂O", "free_energy_at_25_C_kJ_per_mol": {"ωB97M-V": 107.1, "PBE0-D3(BJ)": 98.2, "r²SCAN-D4": 90.2, "LC-ωPBE-D3(BJ)": 112.6, "CCSD(T)": 121.9, "ωB97M-V in C-PCM": 113.5}, "energy_without_thermal_terms_by_ωB97M-V_kJ_per_mol": 47.6, "centre": "Si2", "centre's_charge": 0.77, "centre's_neighbours": [{"atoms": "Si2–Si5", "group": "SiH₃, which leaves", "length_ang": 2.544, "bond_order": 0.73, "charge": 0.12}, {"atoms": "Si2–O1", "group": "OH", "length_ang": 1.813, "bond_order": 0.46, "charge": -0.9, "hydrogen_bonds_accepted": 1, "angle_from_the_leaving_atom": 173}, {"atoms": "Si2–Si3", "group": "SiH₃", "length_ang": 2.357, "bond_order": 0.93, "charge": 0.31, "angle_from_the_leaving_atom": 89}, {"atoms": "Si2–Si4", "group": "SiH₃", "length_ang": 2.358, "bond_order": 0.92, "charge": 0.29, "angle_from_the_leaving_atom": 87}, {"atoms": "Si2–O8", "group": "OH", "length_ang": 1.747, "bond_order": 0.6, "charge": -0.82, "hydrogen_bonds_accepted": 1, "angle_from_the_leaving_atom": 89}]}, {"point": "saddle 3", "what": "Between the two ends of its descents, Si2–Si5 breaks, H23 moves from O8 to Si5 and H24 moves from O7 to O8.", "unstable_mode_per_cm": "42i", "that_mode_mostly_changes": ["Si2–Si5", "Si5–H23"], "free_energy_at_25_C_kJ_per_mol": {"ωB97M-V": 120.0, "PBE0-D3(BJ)": 118.2, "r²SCAN-D4": 112.2, "LC-ωPBE-D3(BJ)": 135.7, "CCSD(T)": 136.3, "ωB97M-V in C-PCM": 128.0}, "energy_without_thermal_terms_by_ωB97M-V_kJ_per_mol": 66.8, "centre": "Si2", "centre's_charge": 1.05, "centre's_neighbours": [{"atoms": "Si2–Si5", "group": "SiH₃, which leaves", "length_ang": 3.606, "bond_order": 0.1, "charge": -0.26}, {"atoms": "Si2–O1", "group": "OH", "length_ang": 1.684, "bond_order": 0.7, "charge": -0.87, "hydrogen_bonds_accepted": 1, "angle_from_the_leaving_atom": 164}, {"atoms": "Si2–Si3", "group": "SiH₃", "length_ang": 2.355, "bond_order": 0.93, "charge": 0.33, "angle_from_the_leaving_atom": 75}, {"atoms": "Si2–Si4", "group": "SiH₃", "length_ang": 2.359, "bond_order": 0.92, "charge": 0.31, "angle_from_the_leaving_atom": 80}, {"atoms": "Si2–O8", "group": "OH", "length_ang": 1.683, "bond_order": 0.68, "charge": -0.86, "hydrogen_bonds_accepted": 1, "angle_from_the_leaving_atom": 65}], "other_changing_bonds": [{"atoms": "Si5–H23", "length_ang": 2.335, "bond_order": 0.14}, {"atoms": "O7–H24", "length_ang": 1.037, "bond_order": 0.63}, {"atoms": "O8–H24", "length_ang": 1.507, "bond_order": 0.19}]}, "the products' complex"], "barrier_at_25_C_kJ_per_mol": {"ωB97M-V": 120.0, "PBE0-D3(BJ)": 118.2, "r²SCAN-D4": 112.2, "LC-ωPBE-D3(BJ)": 135.7, "CCSD(T)": 136.3, "ωB97M-V in C-PCM": 128.0}}, "a_third_path": {"mechanism": "direct: no adduct of the new group was found to lie on the path", "points": ["the reactants' complex", {"point": "saddle 4", "what": "Between the two ends of its descents, Si2–O8 forms, Si2–Si5 breaks and H24 moves from O8 to O6.", "unstable_mode_per_cm": "40i", "that_mode_mostly_changes": ["Si2–Si5"], "free_energy_at_25_C_kJ_per_mol": {"ωB97M-V": 120.6, "PBE0-D3(BJ)": 118.6, "r²SCAN-D4": 111.4, "LC-ωPBE-D3(BJ)": 136.5, "CCSD(T)": 137.1, "ωB97M-V in C-PCM": 129.1}, "energy_without_thermal_terms_by_ωB97M-V_kJ_per_mol": 70.0, "centre": "Si2", "centre's_charge": 1.06, "centre's_neighbours": [{"atoms": "Si2–Si5", "group": "SiH₃, which leaves", "length_ang": 3.702, "bond_order": 0.07, "charge": -0.27}, {"atoms": "Si2–O1", "group": "OH", "length_ang": 1.667, "bond_order": 0.72, "charge": -0.89, "hydrogen_bonds_accepted": 1, "angle_from_the_leaving_atom": 62}, {"atoms": "Si2–Si3", "group": "SiH₃", "length_ang": 2.358, "bond_order": 0.92, "charge": 0.31, "angle_from_the_leaving_atom": 76}, {"atoms": "Si2–Si4", "group": "SiH₃", "length_ang": 2.361, "bond_order": 0.93, "charge": 0.33, "angle_from_the_leaving_atom": 83}, {"atoms": "Si2–O8", "group": "OH", "length_ang": 1.691, "bond_order": 0.68, "charge": -0.84, "hydrogen_bonds_accepted": 1, "angle_from_the_leaving_atom": 162}]}, {"point": "intermediate 2", "what": "an intermediate with the bond broken and a new group on the centre", "molecules": "Si₃H₈O₂ + SiH₃⁻ + H₃O⁺ + H₂O", "free_energy_at_25_C_kJ_per_mol": {"ωB97M-V": 108.6, "PBE0-D3(BJ)": 105.9, "r²SCAN-D4": 96.0, "LC-ωPBE-D3(BJ)": 123.7, "CCSD(T)": 125.7, "ωB97M-V in C-PCM": 117.6}, "energy_without_thermal_terms_by_ωB97M-V_kJ_per_mol": 62.7, "centre": "Si2", "centre's_charge": 1.01, "centre's_neighbours": [{"atoms": "Si2–Si5", "group": "SiH₃, which leaves", "length_ang": 4.057, "bond_order": 0, "charge": -0.22}, {"atoms": "Si2–O1", "group": "OH", "length_ang": 1.696, "bond_order": 0.69, "charge": -0.85, "hydrogen_bonds_accepted": 1, "angle_from_the_leaving_atom": 105}, {"atoms": "Si2–Si3", "group": "SiH₃", "length_ang": 2.345, "bond_order": 0.95, "charge": 0.36, "angle_from_the_leaving_atom": 147}, {"atoms": "Si2–Si4", "group": "SiH₃", "length_ang": 2.357, "bond_order": 0.94, "charge": 0.33, "angle_from_the_leaving_atom": 69}, {"atoms": "Si2–O8", "group": "OH", "length_ang": 1.655, "bond_order": 0.78, "charge": -0.9, "hydrogen_bonds_accepted": 1, "angle_from_the_leaving_atom": 47}]}, {"point": "saddle 5", "what": "Between the two ends of its descents, H9 moves from O1 to Si5, H20 moves from O6 to O1 and H24 moves from O8 to O6.", "unstable_mode_per_cm": "255i", "that_mode_mostly_changes": ["O6–H24", "O8–H24"], "free_energy_at_25_C_kJ_per_mol": {"ωB97M-V": 107.2, "PBE0-D3(BJ)": 102.3, "r²SCAN-D4": 90.8, "LC-ωPBE-D3(BJ)": 121.6, "CCSD(T)": 123.6, "ωB97M-V in C-PCM": 114.9}, "energy_without_thermal_terms_by_ωB97M-V_kJ_per_mol": 66.3, "note": "By ωB97M-V, with the thermal terms, it lies under a neighbouring minimum, and so is no barrier from that side.", "centre": "Si2", "centre's_charge": 1.05, "centre's_neighbours": [{"atoms": "Si2–Si5", "group": "SiH₃, which leaves", "length_ang": 4.048, "bond_order": 0, "charge": -0.19}, {"atoms": "Si2–O1", "group": "OH", "length_ang": 1.648, "bond_order": 0.8, "charge": -0.9, "hydrogen_bonds_accepted": 1, "angle_from_the_leaving_atom": 46}, {"atoms": "Si2–Si3", "group": "SiH₃", "length_ang": 2.352, "bond_order": 0.93, "charge": 0.33, "angle_from_the_leaving_atom": 144}, {"atoms": "Si2–Si4", "group": "SiH₃", "length_ang": 2.36, "bond_order": 0.93, "charge": 0.32, "angle_from_the_leaving_atom": 69}, {"atoms": "Si2–O7", "group": "OH", "length_ang": 1.694, "bond_order": 0.66, "charge": -0.86, "hydrogen_bonds_accepted": 1, "angle_from_the_leaving_atom": 104}], "other_changing_bonds": [{"atoms": "O1–H9", "length_ang": 1.076, "bond_order": 0.57}, {"atoms": "O1–H20", "length_ang": 1.653, "bond_order": 0.13}, {"atoms": "O6–H24", "length_ang": 1.285, "bond_order": 0.35}, {"atoms": "O8–H24", "length_ang": 1.146, "bond_order": 0.48}]}, "the products' complex"], "barrier_at_25_C_kJ_per_mol": {"ωB97M-V": 120.6, "PBE0-D3(BJ)": 118.6, "r²SCAN-D4": 111.4, "LC-ωPBE-D3(BJ)": 136.5, "CCSD(T)": 137.1, "ωB97M-V in C-PCM": 129.1}}, "net_reaction": {"about": "That bond's reaction with the neutral reagent, between separate molecules in the continuum with no explicit water, each at 1 mol/L but for water, which is pure. Against eight measured equilibria, ωB97M-V's net reactions are 28 kJ/mol (109%) too favourable for the four in which HF replaces a borate's OH, and 6 (47%) off on average for the rest.", "smiles": "O + O[Si]([SiH3])([SiH3])[SiH3] >> O[Si](O)([SiH3])[SiH3] + [SiH4]", "free_energy_at_25_C_kJ_per_mol": {"ωB97M-V": -99.7, "PBE0-D3(BJ)": -76.8, "r²SCAN-D4": -91.1, "LC-ωPBE-D3(BJ)": -84.8, "CCSD(T)": -93.1, "ωB97M-V in C-PCM": -104.0}, "energy_without_thermal_terms_by_ωB97M-V_kJ_per_mol": -84.3}, "other_saddles_or_held_points": {"about": "These are the structures' own B3LYP-D4 energies, with no thermal terms, above the reactants' complex. None is on the paths above.", "list": [{"between": ["intermediate 2", "intermediate 1"], "is_a_saddle": true, "energy_kJ_per_mol": 127.6, "changing_bonds_ang": ["Si–Si 2.96"]}]}, "starts_in_the_search": 8467, "series": ["Si–SiH₃, with OH or SiH₃ on the centre, in which what changes is the number of SiH₃ groups on the centre", "Si(OH)–SiH₃, with SiH₃ or GeH₃ on the centre, in which what changes is the number of GeH₃ groups on the centre", "M(OH) with three M′H₃ groups, one of which leaves, in which what changes is the elements M and M′", "Si(SiH₃)(OH)R–SiH₃, in which what changes is the group R on the centre", "Si(SiH₃)₂(OH)–SiH₃ with each etchant"], "structures_ang": {"the separate cluster": ["O 1.769 0.957 -0.796", "Si 0.400 0.199 -0.180", "Si 0.738 -2.098 -0.523", "Si 0.139 0.630 2.121", "Si -1.545 0.896 -1.312", "H 1.812 1.925 -0.749", "H 1.955 -2.570 0.191", "H -0.440 -2.839 0.001", "H 0.890 -2.403 -1.970", "H 1.317 0.153 2.893", "H -0.026 2.088 2.373", "H -1.073 -0.075 2.619", "H -1.761 2.358 -1.143", "H -2.724 0.178 -0.758", "H -1.449 0.602 -2.767"], "the reactants' complex": ["O -1.157 -0.696 0.128", "Si -0.391 0.272 -1.008", "Si 1.748 0.894 -0.239", "Si -0.169 -0.855 -3.063", "Si -1.720 2.190 -1.261", "O 1.065 -1.108 3.196", "O -1.163 0.430 2.683", "O 0.356 -2.679 1.071", "H -0.635 -1.495 0.430", "H 2.608 -0.301 -0.028", "H 2.406 1.774 -1.242", "H 1.656 1.634 1.048", "H -1.498 -1.242 -3.610", "H 0.644 -2.090 -2.899", "H 0.511 0.028 -4.050", "H -1.088 3.096 -2.256", "H -1.844 2.914 0.032", "H -3.085 1.838 -1.737", "H 1.873 -0.592 3.047", "H 0.323 -0.465 3.079", "H -1.271 0.092 1.765", "H -1.005 1.381 2.580", "H 0.723 -2.173 1.841", "H 1.115 -2.848 0.492"], "saddle 1": ["O -1.108 0.029 0.404", "Si 0.478 -0.503 0.381", "Si 1.717 0.679 -1.239", "Si 0.590 -2.849 0.180", "Si -1.766 -1.254 -2.542", "O 0.604 2.504 2.544", "O -1.436 2.577 1.200", "O 1.106 0.009 1.862", "H -1.528 -0.275 -0.472", "H 3.056 1.054 -0.708", "H 1.002 1.924 -1.626", "H 1.917 -0.152 -2.454", "H 0.760 -3.227 -1.246", "H 1.753 -3.378 0.946", "H -0.647 -3.482 0.707", "H -2.239 -2.700 -2.646", "H -2.801 -0.638 -3.478", "H -0.623 -1.348 -3.545", "H 0.402 2.586 3.493", "H -1.354 3.182 0.444", "H -0.334 2.619 1.960", "H -1.423 1.653 0.820", "H 0.982 -0.559 2.641", "H 0.892 1.549 2.375"], "the products' complex": ["O 1.269 0.788 -0.153", "Si 0.607 -0.555 -0.871", "Si 1.590 -2.474 0.091", "Si 0.980 -0.329 -3.179", "Si -2.148 2.591 -0.300", "O 0.749 0.662 2.551", "O -1.595 -0.753 1.990", "O -1.033 -0.630 -0.659", "H 1.175 0.834 0.828", "H 0.995 -3.723 -0.460", "H 3.056 -2.516 -0.162", "H 1.382 -2.480 1.566", "H 0.324 0.899 -3.705", "H 0.432 -1.505 -3.908", "H 2.438 -0.244 -3.464", "H -1.364 2.299 0.922", "H -3.264 1.625 -0.430", "H -1.277 2.525 -1.497", "H 0.636 1.503 3.023", "H -0.798 -0.277 2.315", "H -1.517 -1.649 2.351", "H 1.415 0.175 3.061", "H -1.338 -0.727 0.282", "H -2.713 3.962 -0.192"], "saddle 2": ["O -0.693 -0.993 -0.974", "Si -0.088 -0.329 0.522", "Si -0.025 -1.641 2.475", "Si 0.470 1.942 0.772", "Si -2.480 0.335 1.139", "O 0.269 -0.065 -3.184", "O 2.393 0.491 -2.174", "O 1.586 -0.734 -0.057", "H -1.656 -1.090 -1.021", "H -1.195 -2.565 2.559", "H 1.195 -2.483 2.665", "H -0.116 -0.739 3.660", "H -0.087 2.729 -0.369", "H -0.182 2.472 2.004", "H 1.919 2.297 0.856", "H -3.535 -0.644 0.690", "H -2.974 1.640 0.575", "H -2.739 0.478 2.612", "H -0.224 0.735 -3.437", "H -0.186 -0.446 -2.348", "H 1.313 0.241 -2.803", "H 3.142 0.026 -2.580", "H 1.705 -1.669 -0.291", "H 2.187 0.012 -1.290"], "intermediate 1": ["O -0.756 -0.804 1.274", "Si 0.281 -0.490 -0.181", "Si 1.103 -2.689 -0.395", "Si -1.523 0.062 -1.595", "Si 1.821 0.207 -2.080", "O -2.201 1.091 2.339", "O -0.110 2.388 2.291", "O 1.062 0.697 0.835", "H -1.325 -1.575 1.136", "H 0.954 -3.154 -1.803", "H 2.563 -2.736 -0.085", "H 0.459 -3.723 0.472", "H -1.243 -0.318 -3.011", "H -1.726 1.542 -1.588", "H -2.846 -0.536 -1.238", "H 1.884 -0.770 -3.216", "H 3.266 0.432 -1.715", "H 1.440 1.500 -2.748", "H -2.855 1.419 1.701", "H -1.079 1.921 2.374", "H 0.294 2.423 3.176", "H -1.743 0.302 1.896", "H 1.849 1.106 0.446", "H 0.433 1.704 1.715"], "saddle 3": ["O -1.253 -0.907 1.445", "Si -0.217 -0.713 0.131", "Si 1.105 -2.639 -0.170", "Si -1.459 -0.102 -1.779", "Si 2.462 0.332 -2.044", "O -2.318 1.309 2.643", "O -0.272 2.555 1.973", "O 0.694 0.580 0.707", "H -1.844 -1.677 1.438", "H 0.365 -3.844 0.308", "H 1.427 -2.844 -1.605", "H 2.369 -2.544 0.606", "H -2.895 -0.456 -1.589", "H -0.973 -0.815 -2.988", "H -1.382 1.364 -2.022", "H 1.890 -0.134 -3.373", "H 3.700 -0.553 -2.024", "H 3.126 1.612 -2.541", "H -2.070 0.444 2.228", "H -1.182 2.113 2.308", "H 0.276 2.762 2.752", "H -3.116 1.608 2.176", "H 1.372 0.754 -0.022", "H 0.195 1.796 1.444"], "saddle 4": ["O -1.014 0.217 0.428", "Si 0.470 -0.532 0.304", "Si 1.686 0.251 -1.559", "Si 0.294 -2.886 0.376", "Si -1.894 -0.908 -2.521", "O 0.781 2.408 2.652", "O -1.344 2.654 1.468", "O 1.196 0.020 1.728", "H -1.504 -0.006 -0.433", "H 3.140 0.308 -1.233", "H 1.247 1.621 -1.935", "H 1.517 -0.648 -2.729", "H 0.507 -3.468 -0.973", "H 1.330 -3.446 1.290", "H -1.042 -3.302 0.878", "H -1.502 -0.107 -3.757", "H -1.400 -2.268 -2.995", "H -3.368 -1.100 -2.861", "H 1.444 3.034 2.308", "H -0.187 2.608 2.163", "H -2.109 2.671 2.066", "H -1.343 1.753 1.037", "H 2.057 -0.356 1.973", "H 1.037 1.480 2.324"], "intermediate 2": ["O 0.558 1.667 -0.165", "Si 0.905 0.043 0.185", "Si 2.708 -0.453 -1.231", "Si 1.325 -0.162 2.495", "Si -2.362 -1.355 2.142", "O -1.577 -0.139 -2.567", "O -0.578 2.092 -2.493", "O -0.365 -0.905 -0.292", "H 0.073 2.187 0.497", "H 3.886 0.393 -0.905", "H 3.093 -1.881 -1.085", "H 2.323 -0.205 -2.647", "H 1.402 -1.594 2.881", "H 2.637 0.475 2.798", "H 0.285 0.516 3.311", "H -1.835 -2.022 3.404", "H -2.952 -0.108 2.788", "H -3.651 -2.153 1.996", "H -2.541 -0.114 -2.446", "H -1.072 1.103 -2.601", "H -0.079 2.037 -1.613", "H 0.085 2.194 -3.200", "H -1.071 -1.095 0.473", "H -1.199 -0.522 -1.724"], "saddle 5": ["O -0.338 0.858 -0.296", "Si 0.421 -0.023 0.871", "Si 2.031 1.350 1.897", "Si -1.113 -0.986 2.384", "Si -3.316 -0.085 -0.684", "O 0.810 1.205 -2.657", "O 1.225 -1.261 0.039", "O 2.127 -0.812 -2.385", "H -1.363 0.577 -0.467", "H 2.875 0.558 2.833", "H 1.374 2.440 2.667", "H 2.918 1.961 0.870", "H -1.947 -2.044 1.757", "H -1.997 0.059 2.963", "H -0.346 -1.608 3.501", "H -3.521 -1.539 -1.078", "H -4.226 0.562 -1.718", "H -4.259 -0.039 0.508", "H 0.145 1.114 -3.360", "H 0.309 1.169 -1.785", "H 1.709 -1.928 0.554", "H 1.861 -1.062 -1.443", "H 3.080 -0.613 -2.373", "H 1.541 0.150 -2.598"]}, "run_times": ["search by a learned potential (OrbMol-v2) plus a model of solvation (24 atoms): 641 s on 32 vCPUs (AMD EPYC).", "convergence of saddles, with the descents to their ends, by B3LYP-D4 in C-PCM water, in PySCF, 6 runs (24 atoms): 610 to 1,749 s each on 8 vCPUs (AMD EPYC, Intel Xeon).", "relaxation of the lowest candidates by B3LYP-D4 in C-PCM water, in PySCF, 5 runs (24 atoms): 94 to 343 s each on 8 vCPUs (AMD EPYC, Intel Xeon).", "vibrations by B3LYP-D4 in C-PCM water, in PySCF, 10 runs (15 to 24 atoms): 125 to 977 s each on 16 vCPUs (AMD EPYC, Intel Xeon).", "def2-TZVPD single points in PySCF, in four functionals in SMD water, and in ωB97M-V also in C-PCM and a vacuum, 15 runs (3 to 24 atoms): 18 to 777 s each on 4 vCPUs (AMD EPYC, Intel Xeon).", "search by a learned potential (OrbMol-v2) plus a model of solvation, 3 runs (9 to 15 atoms): 21 to 269 s each on 16 vCPUs (AMD EPYC).", "relaxation of the lowest candidates by B3LYP-D4 in C-PCM water, in PySCF, 5 runs (3 to 15 atoms): 15 to 83 s each on 4 vCPUs (AMD EPYC).", "vibrations by B3LYP-D4 in C-PCM water, in PySCF, 4 runs (3 to 13 atoms): 7 to 368 s each on 4 vCPUs (AMD EPYC, Intel Xeon).", "search by a learned potential (OrbMol-v2) plus a model of solvation, 2 runs (3 to 5 atoms): 10 to 16 s each on 4 vCPUs (AMD EPYC)."]}